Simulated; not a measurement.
{"formula": "Fe2Pd9Zn", "space_group": "P4/mmm", "property": "relaxed structure and formation energy", "method": {"name": "r²SCAN", "program": "dft", "known_error": "On magnetic metals in our tests, it missed measured formation enthalpies by 0.08 eV per atom and volumes by 2% on average. Its competing phases and elements may have used any of our builds. Put on one zero, their energies agreed within 0.13 meV per atom in nine of ten, but about one magnetic run in fifty ended in another state."}, "notes": ["A learned potential took the relaxation's first steps, and DFT finished it. No distortion of lower symmetry was looked for, except any that an order of spins or orbitals brings, so the crystal may be unstable against one.", "The hull is built from a list of measured and predicted phases of these elements, in the same method. Most of those were relaxed by a learned potential and then loosely by DFT, which in a few left the potential's cell as it was.", "In our tests the cohesive energies of 22 transition metals missed by 0.4 eV per atom on average, and a compound carries its elements' errors in proportion.", "The states at the Fermi level are averaged over about 0.1 eV.", "A label such as Pd1 counts that element's sites, in the structure's order.", "The formation energy is relative to ferromagnetic bcc Fe, fcc Pd (ferromagnetic in r²SCAN, unlike the real metal; the moments lower that metal by about 10 meV per Pd atom) and hcp Zn.", "Our list of phases has no other structure of this formula, so none was compared.", "r²SCAN puts the magnetic metals Cr, Fe and Co too low in energy beside many of their compounds, so one that has been made can seem unstable, most of all where that element is among its competing phases. In our tests, the formation energies of CoSb, Co₂P, Zr₂Co, HfCo₂, FeGe, FeSi and Cr₃Si lay about 0.1 to 0.2 eV per atom above measured ones, but those of Pt's alloys with Cr or Fe (CrPt₃, FePt, FePt₃ and Fe₃Pt) lay about as far below.", "r²SCAN can give a metal moments that are too large, or that the real one lacks, and can choose the wrong order."], "structure": {"cell": {"a": 3.865, "c": 11.587}, "sites": [["Fe", "2g", 0, 0, 0.3302], ["Pd", "1c", 0.5, 0.5, 0], ["Pd", "2e", 0, 0.5, 0.5], ["Pd", "2h", 0.5, 0.5, 0.335], ["Pd", "4i", 0, 0.5, 0.1695], ["Zn", "1a", 0, 0, 0]], "relaxed_in": "r²SCAN", "before_relaxation": {"source": "a calculated one from the Alexandria database", "space_group": "P4/mmm", "cell": {"a": 3.902, "c": 11.678}, "sites": [["Fe", "2g", 0, 0, 0.3306], ["Pd", "1c", 0.5, 0.5, 0], ["Pd", "2e", 0, 0.5, 0.5], ["Pd", "2h", 0.5, 0.5, 0.3354], ["Pd", "4i", 0, 0.5, 0.1701], ["Zn", "1a", 0, 0, 0]]}}, "values": {"formation_energy_eV_per_atom": -0.215, "energy_above_hull_meV_per_atom": 23, "cohesive_energy_eV_per_atom": 4.19, "band_gap_eV": 0.0, "states_at_fermi_level_per_eV_per_atom": 0.7, "unenhanced_sommerfeld_coefficient_mJ_per_K2_per_mol_of_atoms": 1.64, "density_g_per_cm3": 10.89, "volume_Å3_per_atom": 14.42, "magnetic_order": "ferromagnetic", "kind_of_order_is_decided_in_this_method": true, "net_moment_μB_per_formula_unit": 9.22, "dimensions_of_bonding": 3, "is_polar": false, "nearest_neighbours_Å": {"Fe–Pd": 2.68, "Pd–Pd": 2.72, "Pd–Zn": 2.73}, "neighbours": {"Fe": "12 Pd (4 at 2.68, 4 at 2.73 and 4 at 2.76 Å) [cuboctahedron]", "Pd1": "4 Zn at 2.73 Å and 8 Pd at 2.76 Å [cuboctahedron]", "Pd2": "8 Pd (4 at 2.72 and 4 at 2.73 Å) and 4 Fe at 2.76 Å [cuboctahedron]", "Pd3": "8 Pd at 2.72 Å and 4 Fe at 2.73 Å [cuboctahedron]", "Pd4": "2 Fe at 2.68 Å, 8 Pd (2 at 2.72, 4 at 2.73 and 2 at 2.76 Å) and 2 Zn at 2.76 Å [cuboctahedron]", "Zn": "12 Pd (4 at 2.73 and 8 at 2.76 Å) [cuboctahedron]"}, "shortest_distances_of_other_pairs_Å": {"Fe–Zn": 3.83, "Fe–Fe": 3.86, "Zn–Zn": 3.86}, "lowest_mixture_of_other_formulas": [{"formula": "Fe2Pd7", "space_group": "Fmmm", "share_of_atoms": 0.75, "formation_energy_eV_per_atom": -0.157, "structure_is_by_analogy": true}, {"formula": "Pd2Zn", "space_group": "Pnma", "share_of_atoms": 0.25, "formation_energy_eV_per_atom": -0.48, "structure_is_from": "the Materials Project"}], "energy_above_that_mixture_meV_per_atom": 23}, "run_times": {"relaxation_and_ground_state": ["The learned potential PET-OMat, first guess at the structure, which DFT may not use (12 atoms): 8 s on 4 vCPUs (Intel Xeon).", "r²SCAN single point, 5 runs (12 atoms): from 10 s (50 k-points, spin-polarised) to 48 s (256 k-points, spin-polarised, light settings) on 4 vCPUs (AMD EPYC), summing to 1.7 min.", "r²SCAN single point, 14 runs (spin-polarised): from 16 s (24 atoms, 128 k-points, light settings) to 63 s (48 atoms, 64 k-points, light settings) on 16 vCPUs, summing to 6.2 min.", "r²SCAN relaxation, 3 runs (spin-polarised): from 21 s (12 atoms, 256 k-points, 5 steps) to 65 s (24 atoms, 324 k-points, 4 steps) on 16 vCPUs (AMD EPYC), summing to 1.9 min.", "r²SCAN single point (24 atoms, 324 k-points, spin-polarised): 6.2 min on 16 vCPUs (AMD EPYC).", "r²SCAN relaxation (24 atoms, 324 k-points, spin-polarised, 5 steps): 9.9 min on 32 vCPUs (AMD EPYC).", "r²SCAN single point with band energies (12 atoms, 648 k-points, bands at 126 k-points, spin-polarised): 51 s on 16 vCPUs (Intel Xeon).", "Together these used 9.4 vCPU-hours."]}}